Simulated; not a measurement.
{"subject": "A step of wet etching: the Ge–O bond of Ge(OH)₃–OSiH₃, attacked in water by HF, with 1 further water molecule", "context": "The cluster is a free molecule that stands for one site of SiGe's oxide, with no lattice to hold it. The etchant is met in dilute HF. Clusters and etchants are crossed systematically, so this needn't be a workable etch, and one step's rate isn't a film's etch rate.", "cluster_smiles": "[OH][Ge:1]([OH])([OH])[O:2][SiH3]", "etchant_smiles": "[FH:3]", "numbered_atoms": "1 is the centre, 2 leaves it, and 3 or an atom like it attacks. Protons on N, O, S and halogens are free to move, so the names are of the starting forms.", "total_charge": 0, "method": {"search": "A learned potential (OrbMol-v2), with a correction for the solvent that we fitted to DFT, searched at random for the complexes, intermediates and saddles, with protons passing directly or by way of the other molecules. It kept only paths on which the named etchant breaks the named bond, though a water may bind the centre too, and which leave the cluster's other bonds whole. So an attack by another of the molecules, on another bond or on a capping group may be faster. Most of that search ran on a quicker network that we taught to copy the potential, which then refined the lowest. All structures are closed shells, so no path by way of radicals, or of the solid's own electrons and holes, was searched.", "structures_and_vibrations": "B3LYP-D4 in PySCF, in a C-PCM continuum of water with SMD's radii (but at least 2 Å for metals), then converged the lowest candidates, followed each saddle downhill to both its ends by relaxations in short steps, and gave the vibrations, by differences of its forces. Its basis is def2-SVP on H to F, and def2-TZVP on heavier atoms without the main groups' f functions, with diffuse functions on N, chalcogens and halogens. Every structure, vibration and energy here is from DFT or beyond. ", "energies": "Final energies are single points by PySCF, in the def2-TZVPD basis with density fitting, in SMD's continuum of water at 25 °C, with SMD18's radii for Br and I and at least 2 Å for each metal. Elements past Kr have def2's scalar-relativistic core potentials, and there is no other relativity, no spin–orbit coupling and no counterpoise correction. The second continuum is C-PCM, with 1.2 times the van der Waals radii (1.32 Å for H, and at least 2.4 Å for metals) and no surface tensions. The values in a vacuum are on the same structures. There most ions with two or more negative charges don't bind their last electrons, which only the basis holds in. CCSD(T) is a composite estimate of its basis limit in a vacuum, with ωB97M-V's solvation energy added: Hartree–Fock in quadruple zeta, MP2's correlation extrapolated from triple and quadruple zeta (both by PySCF), and Psi4's DLPNO-CCSD(T) less its local MP2 in triple zeta, with its normal cut-offs, but for a tight one on pairs and looser ones on triples. The bases are jun-cc-pV(n+d)Z for H, B to F and Al to Cl, cc-pwCVnZ for the d block, and aug-cc-pwCVnZ less its highest diffuse shell for the heavier p block, with core potentials from Cu on. The d block's outer cores and the heavier p block's d shells are correlated, and other cores are frozen. On 14 small reactions of ours, the local approximation was 0.014 eV (0.6% of their mean size) from canonical CCSD(T) on average, and at most 0.04 eV (3%), and bound every complex a little too weakly.", "charges_and_bond_orders": "Charges, Wiberg's bond orders (both in intrinsic atomic orbitals) and frontier levels are ωB97M-V's in SMD. Atoms are numbered by their lines in that point's own structure, and angles are in degrees.", "free_energies": "A free energy adds to each method's energy the zero-point and thermal terms of a rigid rotor and harmonic oscillator, with Grimme's free-rotor entropy for soft modes, at 1 mol/L. Each state is the lowest arrangement that was found for it, with no symmetry number or entropy of conformers, so values are for one bond. Changes of conformer and of hydrogen bonds, the moves of protons away from an intermediate's centre or within the reactants' and products' complexes, and a metal's uptake of water are all taken to be fast.", "barriers_and_rates": "The barrier is the largest rise in free energy along the path, from the separate reactants, their complex, or any intermediate that is reached before that rise's top. B3LYP-D4, with estimated thermal terms, judges which minima off the path are so reached. But where such a minimum seemed deep enough to raise the barrier, and its way in lay within about 30 kJ/mol of that top, ωB97M-V at 25 °C settles it for all methods. Every method's barrier is along the path that is lowest by ωB97M-V, which needn't be its own lowest. Rates are Eyring's, with no tunnelling or recrossing. The continuum is that of pure water at 25 °C at every temperature, which is a rough stand-in for a hot or concentrated bath, and its own entropy is counted in the energy. Bringing molecules together costs a gas's entropy here, so a barrier from the separate reactants probably grows too fast with temperature, by roughly 15 kJ/mol in 100 K, and these rates give no reliable activation energy."}, "known_errors": "These calculations missed their check against measurements, in every method. On 31 measured rates of molecules in water, ωB97M-V's barriers are 13 kJ/mol (17%) off on average, which is over a hundredfold in rate. It orders 49 of 53 clearly different pairs of molecules' rates rightly, but its differences are about as far off as the measured ones are large. Against 19 etch rates of Si, Ge and their compounds, each taken as one site's barrier, it's 27 kJ/mol (30%) off, and orders only 16 of 21 clear pairs rightly, so it doesn't predict selectivities. Its 22 activation energies are 30 kJ/mol (51%) too low on average. No molecule tested an oxidation, fluoride's attack on Si, or any bond of Si or Ge but Si–O, and nothing tested HfO₂, ZrO₂, a low-k film or any III–V compound but AlN. In our own tests, three new searches in place of the one, with an earlier and less thorough way of following them up, moved 102 barriers by 4 kJ/mol (6%) on average, 13 of them by over 10, and by at most 26. Converging and vibrating the structures again in a triple-zeta basis on every atom moved 21 smaller cases' barriers by 1.2 kJ/mol (1.4%) on average, and by at most 4. The forces leave out the grid's response. Adding it, on a finer grid, moved 34 structures' free energies by 0.3 kJ/mol on average (0.4% of a typical barrier), and by at most 3.", "separate_reactants": {"about": "The zero of every level is the cluster alone at 1 mol/L, and the etchant together with its waters at 1 mol/L, each in the continuum.", "cluster": {"centre": "Ge2", "centre's_charge": 1.8, "centre's_neighbours": [{"atoms": "Ge2–O5", "group": "O(Si), which leaves", "length_ang": 1.762, "bond_order": 0.74, "charge": -0.98, "hydrogen_bonds_accepted": 0}, {"atoms": "Ge2–O1", "group": "OH", "length_ang": 1.772, "bond_order": 0.78, "charge": -0.86, "hydrogen_bonds_accepted": 0, "angle_from_the_leaving_atom": 102}, {"atoms": "Ge2–O3", "group": "OH", "length_ang": 1.771, "bond_order": 0.78, "charge": -0.87, "hydrogen_bonds_accepted": 0, "angle_from_the_leaving_atom": 113}, {"atoms": "Ge2–O4", "group": "OH", "length_ang": 1.771, "bond_order": 0.78, "charge": -0.87, "hydrogen_bonds_accepted": 0, "angle_from_the_leaving_atom": 112}], "highest_filled_eV": -11.138, "lowest_empty_eV": 0.47, "imaginary_modes_counted_as_real_per_cm": ["2i"]}, "etchant_with_its_waters": {"molecules": "HF + H₂O", "highest_filled_eV": -12.33}}, "mechanism": "associative: the centre takes a new group, and the bond breaks afterwards", "lowest_path_found": [{"point": "the reactants' complex", "molecules": "GeSiH₆O₄ + HF + H₂O", "free_energy_at_25_C_kJ_per_mol": {"ωB97M-V": 23.2, "PBE0-D3(BJ)": 19.2, "r²SCAN-D4": 17.1, "LC-ωPBE-D3(BJ)": 24.3, "CCSD(T)": 26.5, "ωB97M-V in C-PCM": 27.6}, "energy_without_thermal_terms_by_ωB97M-V_kJ_per_mol": -29.0, "centre": "Ge2", "centre's_charge": 1.8, "centre's_neighbours": [{"atoms": "Ge2–O5", "group": "O(Si), which leaves", "length_ang": 1.761, "bond_order": 0.74, "charge": -0.98, "hydrogen_bonds_accepted": 0}, {"atoms": "Ge2–O1", "group": "OH", "length_ang": 1.765, "bond_order": 0.81, "charge": -0.86, "hydrogen_bonds_accepted": 0, "angle_from_the_leaving_atom": 111}, {"atoms": "Ge2–O3", "group": "OH", "length_ang": 1.762, "bond_order": 0.81, "charge": -0.87, "hydrogen_bonds_accepted": 0, "angle_from_the_leaving_atom": 112}, {"atoms": "Ge2–O4", "group": "OH", "length_ang": 1.79, "bond_order": 0.73, "charge": -0.84, "hydrogen_bonds_accepted": 1, "angle_from_the_leaving_atom": 104}], "imaginary_modes_counted_as_real_per_cm": ["12i"]}, {"point": "saddle 1", "what": "Between the two ends of its descents, Ge2–F7 forms, H15 moves from F7 to O8 and H17 moves from O8 to O3.", "unstable_mode_per_cm": "170i", "that_mode_mostly_changes": ["F7–H15", "O8–H15", "Ge2–F7"], "free_energy_at_25_C_kJ_per_mol": {"ωB97M-V": 45.0, "PBE0-D3(BJ)": 48.4, "r²SCAN-D4": 35.2, "LC-ωPBE-D3(BJ)": 51.4, "CCSD(T)": 59.2, "ωB97M-V in C-PCM": 44.8}, "energy_without_thermal_terms_by_ωB97M-V_kJ_per_mol": -6.0, "centre": "Ge2", "centre's_charge": 1.76, "centre's_neighbours": [{"atoms": "Ge2–O5", "group": "O(Si), which leaves", "length_ang": 1.806, "bond_order": 0.66, "charge": -1.0, "hydrogen_bonds_accepted": 0}, {"atoms": "Ge2–O1", "group": "OH", "length_ang": 1.781, "bond_order": 0.76, "charge": -0.87, "hydrogen_bonds_accepted": 0, "angle_from_the_leaving_atom": 98}, {"atoms": "Ge2–O3", "group": "OH", "length_ang": 1.797, "bond_order": 0.72, "charge": -0.85, "hydrogen_bonds_accepted": 1, "angle_from_the_leaving_atom": 99}, {"atoms": "Ge2–O4", "group": "OH", "length_ang": 1.783, "bond_order": 0.76, "charge": -0.87, "hydrogen_bonds_accepted": 0, "angle_from_the_leaving_atom": 100}, {"atoms": "Ge2–F7", "group": "F", "length_ang": 2.224, "bond_order": 0.22, "charge": -0.56, "hydrogen_bonds_accepted": 1, "angle_from_the_leaving_atom": 179}], "other_changing_bonds": [{"atoms": "F7–H15", "length_ang": 1.157, "bond_order": 0.39}, {"atoms": "O8–H15", "length_ang": 1.193, "bond_order": 0.43}]}, {"point": "intermediate 1", "what": "an adduct", "molecules": "GeSiH₇O₄F + H₂O", "free_energy_at_25_C_kJ_per_mol": {"ωB97M-V": 4.9, "PBE0-D3(BJ)": 12.1, "r²SCAN-D4": 0.0, "LC-ωPBE-D3(BJ)": 11.7, "CCSD(T)": 18.9, "ωB97M-V in C-PCM": 4.6}, "energy_without_thermal_terms_by_ωB97M-V_kJ_per_mol": -51.8, "centre": "Ge2", "centre's_charge": 1.78, "centre's_neighbours": [{"atoms": "Ge2–O5", "group": "O(Si), which leaves", "length_ang": 1.78, "bond_order": 0.7, "charge": -0.99, "hydrogen_bonds_accepted": 0}, {"atoms": "Ge2–O1", "group": "OH", "length_ang": 1.785, "bond_order": 0.76, "charge": -0.87, "hydrogen_bonds_accepted": 0, "angle_from_the_leaving_atom": 120}, {"atoms": "Ge2–O3", "group": "OH", "length_ang": 1.788, "bond_order": 0.75, "charge": -0.88, "hydrogen_bonds_accepted": 0, "angle_from_the_leaving_atom": 118}, {"atoms": "Ge2–O4", "group": "OH₂", "length_ang": 2.025, "bond_order": 0.38, "charge": -0.69, "hydrogen_bonds_accepted": 0, "angle_from_the_leaving_atom": 85}, {"atoms": "Ge2–F7", "group": "F", "length_ang": 1.842, "bond_order": 0.51, "charge": -0.62, "hydrogen_bonds_accepted": 0, "angle_from_the_leaving_atom": 94}], "imaginary_modes_counted_as_real_per_cm": ["121i"]}, {"point": "saddle 2", "what": "Between the two ends of its descents, H15 moves from O1 to O8 and H17 moves from O8 to O5.", "unstable_mode_per_cm": "416i", "that_mode_mostly_changes": ["O1–H15", "O8–H15"], "free_energy_at_25_C_kJ_per_mol": {"ωB97M-V": 40.5, "PBE0-D3(BJ)": 42.5, "r²SCAN-D4": 26.7, "LC-ωPBE-D3(BJ)": 44.9, "CCSD(T)": 60.1, "ωB97M-V in C-PCM": 41.7}, "energy_without_thermal_terms_by_ωB97M-V_kJ_per_mol": -15.9, "centre": "Ge2", "centre's_charge": 1.77, "centre's_neighbours": [{"atoms": "Ge2–O5", "group": "O(Si), which leaves", "length_ang": 1.874, "bond_order": 0.56, "charge": -0.99, "hydrogen_bonds_accepted": 1}, {"atoms": "Ge2–O1", "group": "OH", "length_ang": 1.855, "bond_order": 0.59, "charge": -0.76, "hydrogen_bonds_accepted": 1, "angle_from_the_leaving_atom": 88}, {"atoms": "Ge2–O3", "group": "OH", "length_ang": 1.795, "bond_order": 0.74, "charge": -0.88, "hydrogen_bonds_accepted": 0, "angle_from_the_leaving_atom": 92}, {"atoms": "Ge2–O4", "group": "OH", "length_ang": 1.795, "bond_order": 0.74, "charge": -0.87, "hydrogen_bonds_accepted": 0, "angle_from_the_leaving_atom": 91}, {"atoms": "Ge2–F7", "group": "F", "length_ang": 1.868, "bond_order": 0.49, "charge": -0.65, "hydrogen_bonds_accepted": 0, "angle_from_the_leaving_atom": 175}], "other_changing_bonds": [{"atoms": "O1–H15", "length_ang": 1.278, "bond_order": 0.35}, {"atoms": "O5–H17", "length_ang": 1.714, "bond_order": 0.11}, {"atoms": "O8–H15", "length_ang": 1.148, "bond_order": 0.47}]}, {"point": "intermediate 2", "what": "an adduct", "molecules": "GeSiH₇O₄F + H₂O", "free_energy_at_25_C_kJ_per_mol": {"ωB97M-V": 18.5, "PBE0-D3(BJ)": 25.5, "r²SCAN-D4": 14.3, "LC-ωPBE-D3(BJ)": 24.6, "CCSD(T)": 32.8, "ωB97M-V in C-PCM": 16.4}, "energy_without_thermal_terms_by_ωB97M-V_kJ_per_mol": -36.4, "centre": "Ge2", "centre's_charge": 1.78, "centre's_neighbours": [{"atoms": "Ge2–O5", "group": "OH(Si), which leaves", "length_ang": 2.027, "bond_order": 0.36, "charge": -0.83, "hydrogen_bonds_accepted": 0}, {"atoms": "Ge2–O1", "group": "OH", "length_ang": 1.788, "bond_order": 0.74, "charge": -0.88, "hydrogen_bonds_accepted": 0, "angle_from_the_leaving_atom": 86}, {"atoms": "Ge2–O3", "group": "OH", "length_ang": 1.789, "bond_order": 0.74, "charge": -0.88, "hydrogen_bonds_accepted": 0, "angle_from_the_leaving_atom": 86}, {"atoms": "Ge2–O4", "group": "OH", "length_ang": 1.788, "bond_order": 0.74, "charge": -0.86, "hydrogen_bonds_accepted": 0, "angle_from_the_leaving_atom": 83}, {"atoms": "Ge2–F7", "group": "F", "length_ang": 1.84, "bond_order": 0.52, "charge": -0.63, "hydrogen_bonds_accepted": 0, "angle_from_the_leaving_atom": 178}]}, {"point": "saddle 3", "what": "Between the two ends of its descents, Ge2–O5 breaks.", "unstable_mode_per_cm": "90i", "that_mode_mostly_changes": ["Ge2–O5"], "free_energy_at_25_C_kJ_per_mol": {"ωB97M-V": 24.7, "PBE0-D3(BJ)": 29.9, "r²SCAN-D4": 22.5, "LC-ωPBE-D3(BJ)": 32.7, "CCSD(T)": 32.0, "ωB97M-V in C-PCM": 21.7}, "energy_without_thermal_terms_by_ωB97M-V_kJ_per_mol": -28.8, "centre": "Ge2", "centre's_charge": 1.82, "centre's_neighbours": [{"atoms": "Ge2–O5", "group": "OH(Si), which leaves", "length_ang": 2.627, "bond_order": 0.11, "charge": -0.89, "hydrogen_bonds_accepted": 0}, {"atoms": "Ge2–O1", "group": "OH", "length_ang": 1.773, "bond_order": 0.77, "charge": -0.86, "hydrogen_bonds_accepted": 0, "angle_from_the_leaving_atom": 79}, {"atoms": "Ge2–O3", "group": "OH", "length_ang": 1.762, "bond_order": 0.81, "charge": -0.87, "hydrogen_bonds_accepted": 0, "angle_from_the_leaving_atom": 85}, {"atoms": "Ge2–O4", "group": "OH", "length_ang": 1.767, "bond_order": 0.79, "charge": -0.86, "hydrogen_bonds_accepted": 0, "angle_from_the_leaving_atom": 75}, {"atoms": "Ge2–F7", "group": "F", "length_ang": 1.777, "bond_order": 0.59, "charge": -0.6, "hydrogen_bonds_accepted": 0, "angle_from_the_leaving_atom": 174}]}, {"point": "the products' complex", "molecules": "GeH₃O₃F + SiH₄O + H₂O", "free_energy_at_25_C_kJ_per_mol": {"ωB97M-V": 18.6, "PBE0-D3(BJ)": 16.9, "r²SCAN-D4": 13.6, "LC-ωPBE-D3(BJ)": 22.9, "CCSD(T)": 21.0, "ωB97M-V in C-PCM": 20.9}, "energy_without_thermal_terms_by_ωB97M-V_kJ_per_mol": -32.9, "centre": "Ge2", "centre's_charge": 1.84, "centre's_neighbours": [{"atoms": "Ge2–O5", "group": "OH(Si), which leaves", "length_ang": 3.587, "bond_order": 0, "charge": -0.89, "hydrogen_bonds_accepted": 1}, {"atoms": "Ge2–O1", "group": "OH", "length_ang": 1.76, "bond_order": 0.81, "charge": -0.86, "hydrogen_bonds_accepted": 0}, {"atoms": "Ge2–O3", "group": "OH", "length_ang": 1.754, "bond_order": 0.83, "charge": -0.88, "hydrogen_bonds_accepted": 0}, {"atoms": "Ge2–O4", "group": "OH", "length_ang": 1.758, "bond_order": 0.81, "charge": -0.88, "hydrogen_bonds_accepted": 0}, {"atoms": "Ge2–F7", "group": "F", "length_ang": 1.773, "bond_order": 0.6, "charge": -0.59, "hydrogen_bonds_accepted": 0}], "imaginary_modes_counted_as_real_per_cm": ["26i"]}], "barrier": {"at_25_C_kJ_per_mol": {"ωB97M-V": 45.0, "PBE0-D3(BJ)": 48.4, "r²SCAN-D4": 35.2, "LC-ωPBE-D3(BJ)": 51.4, "CCSD(T)": 60.1, "ωB97M-V in C-PCM": 44.8}, "range_over_the_methods_kJ_per_mol": 24.9, "that_range_as_percent_of_ωB97M-V's_barrier": 55, "by_ωB97M-V_it_runs": "from the separate reactants to saddle 1", "its_parts_by_ωB97M-V_kJ_per_mol": {"energy_in_a_vacuum": -32.4, "the_continuum": 26.4, "zero_point_energy": 3.5, "thermal_enthalpy": -2.3, "minus_T_times_entropy": 49.7}, "the_same_rise_by_the_structures'_B3LYP-D4_kJ_per_mol": 52.6}, "rates": [{"celsius": 25, "barrier_by_ωB97M-V_kJ_per_mol": 45.0, "log10_of_the_rate_per_second_with_1_mol_per_L_of_etchant": {"ωB97M-V": 4.9, "PBE0-D3(BJ)": 4.3, "r²SCAN-D4": 6.6, "LC-ωPBE-D3(BJ)": 3.8, "CCSD(T)": 2.3, "ωB97M-V in C-PCM": 4.9}, "log10_of_the_dilute_rate_constant_from_the_separate_reactants_by_ωB97M-V_L_per_mol_s": 4.9}, {"celsius": 80, "barrier_by_ωB97M-V_kJ_per_mol": 54.3, "log10_of_the_rate_per_second_with_1_mol_per_L_of_etchant": {"ωB97M-V": 4.8, "PBE0-D3(BJ)": 4.3, "r²SCAN-D4": 6.3, "LC-ωPBE-D3(BJ)": 3.9, "CCSD(T)": 2.5, "ωB97M-V in C-PCM": 4.9}}], "net_reaction": {"about": "That bond's reaction with the neutral reagent, between separate molecules in the continuum with no explicit water, each at 1 mol/L but for water, which is pure. Against eight measured equilibria, ωB97M-V's net reactions are 28 kJ/mol (109%) too favourable for the four in which HF replaces a borate's OH, and 6 (47%) off on average for the rest. Against the NBS tables (Wagman et al., J. Phys. Chem. Ref. Data 11, Suppl. 2, 1982), ωB97M-V in SMD hydrates a lone HF 14 kJ/mol (43%) too weakly, and a water 4 kJ/mol (16%) too strongly, which by itself makes the side with HF too high.", "smiles": "F + [OH][Ge]([OH])([OH])[O][SiH3] >> O[SiH3] + [OH][Ge]([OH])([OH])[F]", "free_energy_at_25_C_kJ_per_mol": {"ωB97M-V": -21.6, "PBE0-D3(BJ)": -20.3, "r²SCAN-D4": -24.2, "LC-ωPBE-D3(BJ)": -19.8, "CCSD(T)": -17.1, "ωB97M-V in C-PCM": -17.2}, "energy_without_thermal_terms_by_ωB97M-V_kJ_per_mol": -16.5}, "other_saddles_or_held_points": {"about": "These are the structures' own B3LYP-D4 energies, with no thermal terms, above the reactants' complex. None is on the paths above.", "list": [{"between": ["intermediate 2", "an adduct"], "is_a_saddle": true, "energy_kJ_per_mol": 35.5, "changing_bonds_ang": ["O–H 1.27", "O–H 1.16"]}, {"between": ["intermediate 1", "an adduct"], "is_a_saddle": true, "energy_kJ_per_mol": 38.9, "changing_bonds_ang": ["O–H 1.39", "O–H 1.09"]}]}, "starts_in_the_search": 11764, "doubts": ["Some of these results are doubtful; see the notes after them."], "series": ["Ge–OSiH₃, with OH or F on the centre, in which what changes is the number of F groups on the centre", "Ge(OH)₃–OSiH₃ with each etchant"], "structures_ang": {"the separate cluster": ["O 1.865 -1.162 -1.121", "Ge 0.266 -0.451 -0.840", "O -0.191 0.815 -1.991", "O -1.086 -1.580 -1.021", "O 0.420 0.152 0.808", "Si -0.483 0.978 1.921", "H 1.944 -1.561 -2.004", "H 0.478 1.516 -2.065", "H -0.996 -2.368 -0.460", "H -0.630 2.396 1.510", "H 0.240 0.899 3.210", "H -1.827 0.366 2.054"], "the reactants' complex": ["O -3.022 1.118 0.262", "Ge -1.421 0.448 -0.056", "O -1.639 -0.401 -1.585", "O -0.119 1.675 -0.112", "O -0.927 -0.638 1.239", "Si 0.438 -1.196 1.986", "F 0.862 -1.245 -2.417", "O 2.085 0.483 -1.243", "H -3.072 1.592 1.109", "H -0.790 -0.756 -1.931", "H -0.352 2.447 -0.656", "H 1.257 -0.064 2.482", "H 1.245 -2.006 1.042", "H -0.004 -2.037 3.122", "H 1.410 -0.543 -1.919", "H 2.665 0.127 -0.550", "H 1.383 0.997 -0.771"], "saddle 1": ["O -0.693 0.482 -1.637", "Ge 0.266 -0.140 -0.271", "O 0.013 0.615 1.340", "O 1.907 -0.770 -0.569", "O -0.632 -1.687 -0.019", "Si -1.976 -2.373 -0.668", "F 1.352 1.772 -0.611", "O 1.384 2.870 1.454", "H -0.372 1.353 -1.919", "H -0.520 0.031 1.904", "H 1.879 -1.741 -0.548", "H -3.167 -1.503 -0.495", "H -1.798 -2.648 -2.117", "H -2.209 -3.656 0.040", "H 1.448 2.387 0.365", "H 2.261 2.865 1.878", "H 0.857 2.144 1.874"], "intermediate 1": ["O 0.840 0.045 -2.533", "Ge 0.219 -0.476 -0.942", "O 0.987 -1.816 -0.042", "O 1.654 0.735 -0.185", "O -0.922 0.568 -0.060", "Si -2.569 0.534 0.068", "F -1.109 -1.536 -1.656", "O 1.508 0.921 2.410", "H 0.357 -0.410 -3.241", "H 0.506 -2.643 -0.206", "H 2.559 0.491 -0.441", "H -3.040 -0.742 0.660", "H -3.220 0.731 -1.250", "H -2.938 1.654 0.967", "H 1.639 0.801 0.826", "H 1.165 0.090 2.777", "H 2.364 1.051 2.849"], "saddle 2": ["O -0.161 -1.895 0.135", "Ge -1.020 -0.307 -0.288", "O -0.907 0.316 -1.968", "O -1.956 0.538 0.989", "O 0.551 0.588 0.203", "Si 0.747 2.124 0.763", "F -2.501 -1.352 -0.741", "O 2.186 -1.431 0.198", "H -0.587 -2.686 -0.236", "H -1.635 -0.041 -2.501", "H -2.885 0.258 0.969", "H -0.131 3.080 0.042", "H 2.165 2.502 0.536", "H 0.462 2.220 2.217", "H 1.116 -1.842 0.132", "H 2.656 -1.604 -0.637", "H 1.899 -0.469 0.185"], "intermediate 2": ["O 0.930 -1.566 -1.057", "Ge -0.671 -0.797 -0.846", "O -0.988 0.757 -1.674", "O -1.742 -1.329 0.483", "O 0.201 0.310 0.611", "Si -0.273 0.523 2.221", "F -1.502 -1.820 -2.128", "O 2.216 1.646 -0.216", "H 0.891 -2.216 -1.777", "H -1.431 0.594 -2.523", "H -2.426 -1.937 0.161", "H -1.646 1.062 2.266", "H -0.171 -0.760 2.944", "H 0.688 1.505 2.770", "H 1.012 0.844 0.276", "H 1.981 2.136 -1.021", "H 2.932 1.048 -0.488"], "saddle 3": ["O 0.457 1.777 -1.395", "Ge -1.084 0.926 -1.181", "O -1.160 -0.768 -1.659", "O -1.999 1.478 0.226", "O 0.266 0.059 0.899", "Si 1.805 0.584 1.257", "F -2.097 1.606 -2.472", "O -0.426 -2.483 0.405", "H 0.715 1.826 -2.330", "H -0.899 -1.413 -0.961", "H -1.537 1.176 1.029", "H 1.725 2.049 1.433", "H 2.259 -0.054 2.518", "H 2.763 0.241 0.179", "H 0.088 -0.915 0.896", "H -1.130 -2.928 0.904", "H 0.253 -3.159 0.250"], "the products' complex": ["O -3.474 1.554 -0.748", "Ge -1.986 0.664 -0.441", "O -0.750 1.881 -0.187", "O -2.214 -0.543 0.817", "O 1.509 0.487 0.342", "Si 2.700 0.218 -0.784", "F -1.565 -0.220 -1.919", "O 0.222 -1.576 1.531", "H -4.257 0.982 -0.804", "H 0.126 1.455 0.012", "H -1.359 -0.959 1.098", "H 3.907 -0.363 -0.145", "H 2.226 -0.705 -1.846", "H 3.019 1.541 -1.365", "H 1.103 -0.294 0.801", "H 0.414 -2.450 1.153", "H 0.378 -1.671 2.485"]}, "notes_on_the_results": {"doubts": ["For intermediate 1: a further imaginary mode of 121i cm⁻¹ remained, though it was pushed along that mode and relaxed again."]}, "run_times": ["search by a learned potential (OrbMol-v2) plus a model of solvation, 2 runs (12 to 17 atoms): 72 to 864 s each on 16 vCPUs (AMD EPYC, Intel Xeon).", "convergence of saddles, with the descents to their ends, by B3LYP-D4 in C-PCM water, in PySCF, 6 runs (17 atoms): 329 to 1,759 s each on 8 vCPUs (AMD EPYC, Intel Xeon).", "relaxation of the lowest candidates by B3LYP-D4 in C-PCM water, in PySCF, 5 runs (17 atoms): 94 to 511 s each on 8 vCPUs (AMD EPYC, Intel Xeon).", "vibrations by B3LYP-D4 in C-PCM water, in PySCF, 7 runs (17 atoms): 180 to 285 s each on 16 vCPUs (AMD EPYC, Intel Xeon).", "def2-TZVPD single points in PySCF, in four functionals in SMD water, and in ωB97M-V also in C-PCM and a vacuum, 16 runs (2 to 17 atoms): 11 to 406 s each on 4 vCPUs (AMD EPYC, Intel Xeon).", "relaxation of the lowest candidates by B3LYP-D4 in C-PCM water, in PySCF, 5 runs (2 to 12 atoms): 12 to 307 s each on 4 vCPUs (AMD EPYC, Intel Xeon).", "vibrations by B3LYP-D4 in C-PCM water, in PySCF, 5 runs (2 to 12 atoms): 7 to 275 s each on 4 vCPUs (AMD EPYC).", "search by a learned potential (OrbMol-v2) plus a model of solvation, 4 runs (2 to 8 atoms): 11 to 243 s each on 4 vCPUs (AMD EPYC)."]}